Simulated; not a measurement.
{"formula": "La4P3Te", "space_group": "P6_3/mmc", "property": "orbital make-up of the electronic states", "method": {"name": "r²SCAN+rVV10, with Löwdin's projections of the states", "program": "our DFT code", "known_error": "In our tests on 61 crystals, our DFT code and VASP agreed within 0.05 eV on a centre and 1 point on a share nine times in ten, but another choice of orbitals often changes a share by 10 to 60% of itself, and typically moves a centre by 0.1 eV, or by 0.3 for an early metal's d and 0.7 for a metal's p."}, "notes": ["Our DFT code projects the states on free atoms' orbitals, made orthogonal by Löwdin's method, and our own script averages over energy, so counts and shares are approximate.", "A shell's centre is the mean energy of the middle 80% of its filled states, over all its element's atoms, and its marks are the means around their 10% and 90% points. Its count includes its share of the bonds, so a formally empty shell has one too.", "Energies are from the Fermi level, and states are counted down to −12 eV, or −17 for La 5d, P 3p, Te 5s and Te 5p. A shell may have gaps between its marks, so its centre is a mean and needn't be a level. Weight in a distant band can pull a mark far out, and the centre too.", "Densities of states are of both spins, and are converged to about 5%, except beside narrow peaks and in dips. Those at the Fermi level are averaged over about 0.1 eV, so beside a steep edge they take in its tail.", "The rest of the states lies in shells that aren't named, such as most elements' outer s, or in no orbital, as between the atoms. Most metals' empty p shells aren't projected on, so their neighbours' counts and shares take in part of that weight.", "The d shell of La is wide enough to take in part of the neighbours' states, so its weight in the filled states and at the Fermi level can be too high.", "The f shell of La is empty in the free atom, so its count is mixed in from other states, and its weight in the filled states and at the Fermi level depends much on the projection.", "These states are calculated without spin–orbit coupling, which would split Te 5p."], "values": {"filled_shells": {"La 5d": {"electrons_per_atom": 2.0, "centre_eV": null, "lower_mark_eV": null, "upper_mark_eV": -1.0}, "La 4f": {"electrons_per_atom": 0.2, "centre_eV": -2.26, "lower_mark_eV": -5.4, "upper_mark_eV": -1.2}, "P 3p": {"electrons_per_atom": 3.8, "centre_eV": -2.42, "lower_mark_eV": -3.4, "upper_mark_eV": -1.8}, "Te 5s": {"electrons_per_atom": 1.6, "centre_eV": -11.69, "lower_mark_eV": -11.9, "upper_mark_eV": -11.4}, "Te 5p": {"electrons_per_atom": 4.5, "centre_eV": -3.35, "lower_mark_eV": -4.3, "upper_mark_eV": -2.2}}, "states_at_the_fermi_level_per_eV_per_atom": 0.24, "mean_states_per_eV_per_atom_in_ranges_from_the_fermi_level": {"−1.5 to 0 eV": 0.093, "−0.3 to 0 eV": 0.19, "0 to 0.3 eV": 0.37, "0 to 1.5 eV": 0.67}, "shares_at_the_fermi_level_percent": {"La 5d": 78, "La 4f": 9, "P 3p": 8, "Te 5p": 1, "the rest": 4}, "states_at_the_fermi_level_per_eV_per_atom_of_its_element": {"La 5d": 0.38, "La 4f": 0.043, "P 3p": 0.049, "Te 5s": 0.002, "Te 5p": 0.028}}, "structure": {"cell": {"a": 4.319, "c": 28.902}, "sites": [["La", "4e", 0, 0, 0.174], ["La", "4f", "1/3", "2/3", 0.0579], ["P", "2a", 0, 0, 0], ["P", "4f", "1/3", "2/3", 0.6207], ["Te", "2c", "1/3", "2/3", 0.25]], "relaxed_in": "r²SCAN+rVV10", "starting_structure": "a calculated one from the Alexandria database"}, "ground_state": {"method": "r²SCAN+rVV10", "program": "our DFT code", "energy_above_hull_meV_per_atom": 7, "magnetic_order": "none"}, "notes_on_the_results": {"notes": ["Part of La 5d lies far down, among the s bands, which pull its lower mark down to −8.5 eV, and can pull its centre too, which comes out at −3.01 eV, so neither is given as a value.", "Within 1.5 eV of the Fermi level the density of states, per eV and atom and averaged over about 0.1 eV, is highest (1.38) at the upper end of that range. Unaveraged, it is under 0.002, as in a gap or a very light band, from about −1.30 to −0.85 eV."]}, "run_times": {"this_property": ["Our DFT code, r²SCAN+rVV10 single point with density of states (16 atoms, 300 k-points, 972-point k-mesh for the density of states): 37 s on 16 vCPUs (AMD EPYC)."]}}